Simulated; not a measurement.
{"formula": "TaCuAl2", "space_group": "P4/mmm", "property": "relaxed structure and formation energy", "method": {"name": "r²SCAN", "program": "dft", "known_error": "On alloys and other crystals with few anions or none in our tests, it missed measured formation enthalpies by 0.05 eV per atom and volumes by 1.5% on average. Its competing phases and elements may have used any of our builds. Put on one zero, their energies agreed within 0.13 meV per atom in nine of ten, but about one magnetic run in fifty ended in another state."}, "notes": ["A learned potential took the relaxation's first steps, and DFT finished it. No distortion of lower symmetry was looked for, except any that an order of spins or orbitals brings, so the crystal may be unstable against one.", "The values with spin–orbit coupling rest on a further run, with no atom moved. All the others leave it out.", "The hull is built from a list of measured and predicted phases of these elements, in the same method. Most of those were relaxed by a learned potential and then loosely by DFT, which in a few left the potential's cell as it was.", "In our tests the cohesive energies of 22 transition metals missed by 0.4 eV per atom on average, and a compound carries its elements' errors in proportion.", "The states at the Fermi level are averaged over about 0.1 eV.", "The formation energy is relative to bcc Ta, fcc Cu and fcc Al.", "Our list of phases has no other structure of this formula, so none was compared."], "values": {"formation_energy_eV_per_atom": -0.287, "energy_above_hull_meV_per_atom": 90, "cohesive_energy_eV_per_atom": 5.05, "band_gap_eV": 0.0, "states_at_fermi_level_per_eV_per_atom": 0.24, "unenhanced_sommerfeld_coefficient_mJ_per_K2_per_mol_of_atoms": 0.57, "density_g_per_cm3": 8.44, "volume_Å3_per_atom": 14.67, "magnetic_order": "none", "formation_energy_with_spin_orbit_eV_per_atom": -0.283, "band_gap_with_spin_orbit_eV": 0.0, "states_at_fermi_level_with_spin_orbit_per_eV_per_atom": 0.25, "dimensions_of_bonding": 3, "is_polar": false, "nearest_neighbours_Å": {"Cu–Al": 2.73, "Ta–Al": 2.73}, "neighbours": {"Ta": "8 Al at 2.73 Å and 4 Cu at 2.79 Å [cuboctahedron]", "Cu": "8 Al at 2.73 Å and 4 Ta at 2.79 Å [cuboctahedron]", "Al": "4 Ta at 2.73 Å, 4 Cu at 2.73 Å and 4 Al at 2.79 Å [cuboctahedron]"}, "shortest_distances_of_other_pairs_Å": {"Ta–Ta": 3.78, "Cu–Cu": 3.78}, "lowest_mixture_of_other_formulas": [{"formula": "Ta2CuAl3", "space_group": "P6_3/mmc", "share_of_atoms": 0.75, "formation_energy_eV_per_atom": -0.424, "structure_is_from": "Alexandria"}, {"formula": "CuAl", "space_group": "C2/m", "share_of_atoms": 0.25, "formation_energy_eV_per_atom": -0.238, "structure_is_from": "the Materials Project"}], "energy_above_that_mixture_meV_per_atom": 90}, "structure": {"cell": {"a": 3.94, "c": 3.78}, "sites": [["Ta", "1a", 0, 0, 0], ["Cu", "1c", 0.5, 0.5, 0], ["Al", "2e", 0, 0.5, 0.5]], "relaxed_in": "r²SCAN", "before_relaxation": {"source": "a calculated one from the Alexandria database", "space_group": "P4/mmm", "cell": {"a": 3.966, "c": 3.814}, "sites": [["Ta", "1a", 0, 0, 0], ["Cu", "1c", 0.5, 0.5, 0], ["Al", "2e", 0, 0.5, 0.5]]}}, "notes_on_the_results": {"notes": ["No lower state came from starting with parallel spins."]}, "run_times": {"relaxation_and_ground_state": ["The learned potential PET-MAD, first guess at the structure, which DFT may not use (4 atoms): 11 s on 4 vCPUs (AMD EPYC).", "r²SCAN single point, 4 runs (4 atoms): from 3 s (150 k-points, spin-polarised) to 8 s (588 k-points, spin-polarised, light settings) on 4 vCPUs, summing to 18 s.", "r²SCAN relaxation (4 atoms, 640 k-points, 4 steps): 10 s on 4 vCPUs (AMD EPYC).", "r²SCAN relaxation (4 atoms, 3,528 k-points, 4 steps): 8 s on 16 vCPUs (Intel Xeon).", "r²SCAN single point with band energies (4 atoms, 686 k-points, bands at 333 k-points): 6 s on 4 vCPUs (AMD EPYC).", "r²SCAN single point with density of states (4 atoms, 2,304 k-points): 14 s on 4 vCPUs (Intel Xeon).", "r²SCAN+SOC single point with density of states (4 atoms, 2,304 k-points): 14 s on 16 vCPUs (Intel Xeon).", "Together these used 9.8 vCPU-minutes."]}}